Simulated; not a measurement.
{"formula": "Hf2RhIrAs2", "space_group": "Pm", "property": "point defect", "of": {"defect": "S on As's site", "site": ["As", "1b", 0.1244, 0.5, 0.8752]}, "method": {"name": "HSE06 supercell at one k-point, with the atoms held where r²SCAN left them after a search in PBEsol, and corrected for its size", "program": "VASP 6.6.1, with our DFT code for the band gap and the permittivities, and pydefect 0.10.1 for the correction"}, "notes": ["Only the nearest neighbours are listed, so longer bonds may be left out.", "A shallow level's depth isn't the hybrid's own, since the model takes its mass and permittivity from the study in r²SCAN.", "The remaining notes are on the crystal's structure and ground state.", "The ground state's band edges weren't searched for again with spin–orbit coupling, so its gap with that may be too wide. The ground state's two gaps alone don't show whether spin–orbit coupling has inverted the bands."], "caution": "Some of these results are doubtful; see the notes after them.", "values": {"host_band_gap_eV": 0.56, "stable_charges": [1, 0], "transition_levels": [{"charges": "+1/0", "above_valence_band_eV": 0.56, "below_conduction_band_eV": 0.0, "kind": "shallow donor"}]}, "structure": {"cell": {"a": 7.436, "b": 4.293, "c": 14.236, "beta": 100.03}, "sites": [["Hf", "1a", 0, 0, 0], ["Hf", "1a", 0.2478, 0, 0.7499], ["Hf", "1a", 0.4981, 0, 0.5008], ["Hf", "1a", 0.7495, 0, 0.2484], ["Hf", "1b", 0.0023, 0.5, 0.5011], ["Hf", "1b", 0.2491, 0.5, 0.2484], ["Hf", "1b", 0.5, 0.5, 0.0011], ["Hf", "1b", 0.7522, 0.5, 0.7512], ["Rh", "1a", 0.1869, 0, 0.5631], ["Rh", "1a", 0.6876, 0, 0.0611], ["Rh", "1a", 0.9374, 0, 0.8135], ["Rh", "1b", 0.1862, 0.5, 0.0614], ["Ir", "1a", 0.4377, 0, 0.3128], ["Ir", "1b", 0.438, 0.5, 0.8132], ["Ir", "1b", 0.6882, 0.5, 0.5628], ["Ir", "1b", 0.9372, 0.5, 0.3131], ["As", "1a", 0.125, 0, 0.3754], ["As", "1a", 0.3744, 0, 0.124], ["As", "1a", 0.6254, 0, 0.8753], ["As", "1a", 0.8756, 0, 0.6258], ["As", "1b", 0.1244, 0.5, 0.8752], ["As", "1b", 0.3746, 0.5, 0.6255], ["As", "1b", 0.6249, 0.5, 0.3752], ["As", "1b", 0.8745, 0.5, 0.1241]], "relaxed_in": "r²SCAN", "starting_structure": "a calculated one from the Open Quantum Materials Database"}, "ground_state": {"method": "r²SCAN", "program": "our DFT code", "energy_above_hull_meV_per_atom": 0, "magnetic_order": "none"}, "notes_on_the_results": {"notes": ["Charges from +1 to −1 were calculated, in a supercell of 96 atoms whose images lie 11.4 Å apart. There, at one mean-value k-point, away from Γ, VASP relaxed ten defect structures with PBEsol, and then, with r²SCAN, the best at each charge that the defect held. A relaxation stops, often at its first step in the second functional, once it is predicted to gain under 4 meV more in the first or 8 meV in the second, and that gain is counted. One that runs out of steps may have up to 50 meV left. The size correction (after Kumagai and Oba) uses a static permittivity of 20, from our DFT code's perturbation theory with r²SCAN. That functional gives this crystal a direct gap of only 0.24 eV, so the permittivity is a rough one, from a coarse k-mesh that avoids the points of high symmetry. Of three sites it is on the one that is lowest at a charge of +1, by 0.07 and 0.25 eV in PBEsol. Its other charges were started only there, and on another site its levels may differ. Of the eight sites that As has, only three were calculated.", "VASP then ran HSE06 on two of the defect's structures and on the perfect cell, with the atoms held. Those are the states that were stable in r²SCAN or might become so, and the hybrid hasn't tested any other charge. The valence-band top is the perfect cell's highest level, moved by r²SCAN's step from its k-point to the true top, and the gap of 0.6 eV is HSE06's by our DFT code. These values leave out spin–orbit coupling, which narrows the ground state's gap by 0.08 eV.", "As the Fermi level rises through the gap, the defect's charge goes from +1 to 0. (+1/0) is shallow: no deeper state of its electron was found, and a hydrogen-like model with a calculated band mass of 0.12 free-electron masses binds it by under 0.01 eV. No negative state was found to be stable in the gap.", "Counting from the valence-band top, the study from r²SCAN's energies, in the same gap, has (+1/0) shallow, under 0.01 eV from the conduction-band bottom by a hydrogen-like model.", "At a charge of +1, it has 3 Rh at 2.59 Å, 1 Ir at 2.64 Å and 6 Hf at 3.01 to 3.06 Å, where As had 3 Rh at 2.62 Å, 1 Ir at 2.63 Å and 6 Hf at 3.01 to 3.04 Å.", "In HSE06 some of the charge is in a band at a charge of 0, so that state is left out.", "This method can miss carriers that trap themselves on low-spin Co in its oxides, so it may miss one on Ir and Rh here, and a shallow level may in truth be deep. At a charge of −1 the extra electrons spread widely from each of the search's usual starting structures that settled in PBEsol, whose conduction band lies too low. So three distorted starting structures were relaxed again at a k-point where that band lies 0.67 eV higher. None gave a settled structure with those electrons localised in the gap. A DX centre isn't ruled out.", "These further numbers aren't settled. A state at a charge of 0 isn't counted, since some of the charge is in a band. If it is counted, then by HSE06's own states, at +1 and 0, (+1/0) lies 0.39 eV inside the conduction band. The energy of so spread an electron depends on the cell. At its one k-point, the perfect crystal's lowest empty level lies 0.66 eV above the conduction-band bottom, and the electron gains up to 0.07 eV by exchange with itself.", "The remaining notes are on the crystal's structure and ground state.", "In r²SCAN, a gap as narrow as this crystal's is often half the real one, or less."], "on_the_method": {"known_error": "Twenty donors' levels were 0.13 eV from measured ones on average, but the eight deeper than 0.1 eV were 0.3 off and the worst 1.2."}}, "run_times": {"this_property": ["Our DFT code, r²SCAN single point (24 atoms, 24 k-points): 35 s on 4 vCPUs (AMD EPYC).", "Our DFT code, HSE06 single point with band energies, 2 runs (24 atoms, 40 k-points): 13 min (bands at 5 k-points) and 13 min (bands at 2 k-points) on 32 vCPUs (AMD EPYC).", "Our DFT code, r²SCAN single point with band energies (24 atoms, 40 k-points, bands at 4 k-points): 55 s on 4 vCPUs (AMD EPYC).", "Our DFT code, r²SCAN DFPT permittivity and Born charges with their ground state (24 atoms, 18 k-points): 15 min on 16 vCPUs (AMD EPYC).", "Our DFT code, r²SCAN DFPT Γ-point phonons with their ground state (24 atoms, 18 k-points): 3.0 h on 16 vCPUs (AMD EPYC).", "pydefect, finite-size charge corrections, 10 runs: 2 to 3 s each on 4 vCPUs (AMD EPYC), summing to 28 s.", "Its runs, timed or not, include those on the perfect crystal, and the semilocal search for the defect's structures."]}}